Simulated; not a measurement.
{"material": "amorphous Na₂Si₂O₅", "defect": "Sb in place of Si", "method": "These results are calculated by density functional theory, in the hybrid HSE06 unless a key names another functional. The film is modelled by 6 periodic cells, with no surface, which were chosen from 8 for a low energy, a wide gap and few dangling bonds. First the learned potential PET-MAD-S 1.6 quenched them from the melt at about 70 K/ps, with springs to keep hot anions from pairing. r²SCAN then aged each by keeping whichever of over 100 local disturbances lowered it, and r²SCAN+rVV10 relaxed it to zero stress. Plain r²SCAN then relaxed its atoms once more. Each site is a random Si atom of a cell. The film only relaxes about the defect, and isn't melted or annealed with it, so an impurity that was there during growth may be bonded otherwise. Our plane-wave PAW DFT code relaxed each charge at fixed volume and spin, first in r²SCAN (500 eV) from distorted starts and from the neighbouring charges' structures, and then in HSE06 (450 eV) from the best of those, at the k-point (¼, ¼, ¼), with Γ too for the band edges. Spin–orbit coupling and zero-point motion are left out. Charged cells have Kumagai and Oba's correction, and vertical levels that of Gake et al., both in our own code, with the film's dielectric constants from perturbation theory in r²SCAN, at Γ in one to three of its cells.", "known_error": "In our tests, mostly on vacancies, H and main-group guests in oxides and nitrides, a site's thermodynamic level in HSE06 moved by 0.05 eV in VASP at the same structures (root mean square), by 0.2 in a cell four times as large, and by 0.2 with 60% more starts, which moved a mean of six sites by 0.1. Most hardly moved, and a few by 1 eV or more. Those starts moved HSE06's vertical levels by 0.4 eV, and formation energies in both HSE06 and r²SCAN by 0.2, apart from two sites in Si₃N₄. Where we compared them, HSE06's gaps of such cells lay from about 1.5 eV under measured ones (SiO₂ and AlN) to about 1 over (Nb₂O₅), so whether a level near an edge is in a real film's gap isn't settled.", "check_against_measurements": "In HSE06, eleven vertical levels in amorphous oxides were 0.9 eV from measured absorption, photoemission and detrapping energies (root mean square), which misses our bar of 0.6, though an absorption also has the attraction that these leave out. The error in a change was 1.2 eV, against 2.1 for predicting none. HSE06's thermodynamic levels in two silicate glasses failed against redox potentials in melts: under 80% of pairs were in order, and changes were worse than predicting none. A melt compensates each charge and these cells don't, and the errors follow the defect's charge, by about 1 eV for each unit.", "warnings": ["Some of these results are doubtful; see the notes after them."], "definitions": "A level is the Fermi level at which two relaxed charges are equal in energy, whatever barrier lies between them. A vertical level keeps the atoms of its first charge, and has no attraction between electron and hole. Each method's edges are its own highest filled and lowest empty levels of the same cell with nothing added. They can be tail states, and they and the film's own traps can lie on the miscoordinated atoms that a fast quench leaves. U is the level at which a charge gains an electron less that at which it loses one. It is given only at sites where every carrier is on or beside the defect, and the spin on the Sb changes in both steps with no bond between anions made or broken, so its mean needn't be the difference of the mean levels. A carrier counts as spread if under about half of it lies in a sphere of 15 atoms' volume. So small a cell can't hold a shallow, hydrogen-like state. A state with no unpaired electron is spin-restricted. Each method has its own state of each charge, which is the lowest that it found, except that one with a spread carrier has to be 0.7 eV lower to count, and one with a carrier trapped elsewhere 0.5 eV. Charges that weren't tried can be lower, as the film itself can trap further carriers. A bond is any contact within 0.45 Å of the covalent radii's sum that no third atom bridges at over 80°. Formation energies have the Fermi level at the method's own valence edge, and exchange atoms with rhombohedral Sb and Si. They leave out what the glass itself gained, where undoing the defect shows a gain. If the Sb held all the change, its formal valence would be the charge plus 4. An atom's spin or share is that in its Voronoi cell.", "charges_tried": ["+1", "0", "−1"], "site": "4 of 6", "place_angstrom": [11.39, 0.02, 5.98], "bonds_of_the_Si_that_was_there_in_r2scan": "O at 1.57, O at 1.64, O at 1.64, O at 1.67 Å", "the_host_cells_atoms_by_number_of_bonds_in_r2scan": {"Na": {"3": 2, "4": 4, "5": 11, "6": 4, "7": 3}, "O": {"2": 6, "3": 26, "4": 25, "5": 3}, "Si": {"4": 23, "5": 1}}, "structure_before_relaxing_made_from_the_r2scan_host": {"lattice_angstrom": [[11.979, -0.107, 0.102], [-0.11, 11.663, -0.756], [0.1, -0.754, 10.701]], "positions_angstrom": {"Na1": [10.06, 8.78, 4.88], "Na2": [3.01, 3.9, 7.26], "Na3": [8.87, 1.45, 6.38], "Na4": [2.79, -0.72, 6.94], "Na5": [0.81, 0.96, 9.03], "Na6": [0.35, 2.75, 1.32], "Na7": [8.26, 4.17, 7.59], "Na8": [4.36, 3.99, 1.01], "Na9": [5.95, 9.19, 5.97], "Na10": [5.93, 3.46, 3.63], "Na11": [4.58, 9.47, 8.42], "Na12": [6.23, 9.68, 1.9], "Na13": [5.85, 2.31, 6.67], "Na14": [-0.14, 7.69, 1.16], "Na15": [5.5, 5.45, 6.14], "Na16": [10.51, 7.25, 8.48], "Na17": [10.69, 4.93, 2.88], "Na18": [8.75, 2.42, 1.41], "Na19": [1.35, 10.47, -0.29], "Na20": [11.74, 0.45, 2.73], "Na21": [11.02, 4.67, 9.72], "Na22": [2.39, 4.93, 2.98], "Na23": [3.9, 8.23, 4.08], "Na24": [8.61, 9.91, 6.82], "O25": [7.21, 0.75, 10.57], "O26": [9.81, 11.14, 5.2], "O27": [2.82, 2.3, 9.33], "O28": [6.65, 10.34, 8.09], "O29": [8.81, 7.08, 3.24], "O30": [7.63, 1.98, 8.19], "O31": [7.61, 3.11, 5.49], "O32": [0.32, 2.95, 9.92], "O33": [3.77, 0.68, 5.04], "O34": [5.17, 1.22, 8.88], "O35": [2.49, 10.08, 3.59], "O36": [5.2, 4.11, 7.92], "O37": [1.27, 9.04, 7.24], "O38": [7.43, 10.7, -0.05], "O39": [3.94, -0.12, 2.51], "O40": [5.6, 7.64, 9.91], "O41": [11.76, 10.46, 8.97], "O42": [-0.06, 2.94, 3.5], "O43": [8.32, 3.89, 3.02], "O44": [3.04, -0.36, 9.18], "O45": [4.33, 3.3, 5.3], "O46": [4.82, 5.25, 2.79], "O47": [2.55, 6.84, 7.8], "O48": [1.67, 0.9, 1.46], "O49": [9.1, 10.98, 8.84], "O50": [0.27, 8.79, 4.18], "O51": [10.59, 8.97, 7.1], "O52": [7.96, 8.37, 5.36], "O53": [8.16, 7.83, 9.18], "O54": [2.13, 4.8, 9.23], "O55": [4.75, 5.17, 10.37], "O56": [0.64, 6.38, 3.09], "O57": [6.32, 3.17, 10.19], "O58": [0.54, 9.81, 1.71], "O59": [1.88, 2.41, 5.31], "O60": [11.37, 6.59, 5.56], "O61": [3.71, 8.85, 6.36], "O62": [6.17, 7.38, 3.71], "O63": [8.19, 8.51, 1.17], "O64": [10.05, 9.18, 10.45], "O65": [0.26, 4.26, 5.9], "O66": [2.0, 7.21, 5.28], "O67": [9.77, 6.29, 0.89], "O68": [10.52, 0.94, 0.97], "O69": [7.03, 6.24, 1.5], "O70": [6.13, 7.31, 7.34], "O71": [2.17, 4.29, 0.93], "O72": [7.05, 5.53, 9.14], "O73": [5.1, 10.18, 3.71], "O74": [2.99, 7.13, 10.35], "O75": [0.46, 6.87, 9.61], "O76": [10.3, 5.19, 7.61], "O77": [9.89, 4.49, 5.06], "O78": [3.38, 2.36, 3.03], "O79": [4.04, 1.73, 0.57], "O80": [4.74, 7.66, 1.61], "O81": [12.28, -0.51, 7.29], "O82": [11.4, 1.66, 6.0], "O83": [7.55, 5.63, 5.01], "O84": [12.2, 11.25, 3.94], "Si85": [6.73, 7.11, 8.76], "Si86": [8.43, 9.39, -0.15], "Si87": [4.41, 7.48, 0.02], "Si88": [3.35, 2.24, 4.68], "Si89": [1.92, 6.42, 9.26], "Si90": [0.32, 2.86, 5.03], "Si91": [3.16, 1.19, 1.85], "Si92": [3.84, 11.02, 3.31], "Si93": [6.64, 1.77, 9.39], "Si94": [8.52, 6.92, 1.62], "Si95": [10.92, 5.12, 6.16], "Si96": [1.83, 3.43, 10.12], "Si97": [8.35, 4.19, 4.58], "Si98": [3.75, 0.97, 9.65], "Si99": [0.58, 7.19, 4.44], "Si100": [5.8, 4.47, 9.32], "Si101": [2.41, 8.01, 6.68], "Si102": [7.5, 10.91, 9.28], "Si103": [10.37, 10.7, 9.85], "Si104": [5.69, 6.5, 2.39], "Si105": [7.66, 7.16, 4.43], "Si106": [11.87, 9.79, 7.44], "Si107": [0.89, 9.98, 3.22], "Sb108": [11.39, 0.02, 5.98]}}, "gap_in_hse06_ev": 5.27, "gap_in_r2scan_ev": 4.22, "levels": [{"charges": "+1/0", "above_valence_edge_in_hse06_ev": 2.56, "below_conduction_edge_in_hse06_ev": 2.71, "above_valence_edge_in_r2scan_ev": 1.59}, {"charges": "0/−1", "above_valence_edge_in_hse06_ev": 2.27, "below_conduction_edge_in_hse06_ev": 2.99, "above_valence_edge_in_r2scan_ev": 1.46}, {"charges": "+1/−1", "above_valence_edge_in_hse06_ev": 2.42, "below_conduction_edge_in_hse06_ev": 2.85, "above_valence_edge_in_r2scan_ev": 1.52}], "vertical_levels": [{"from_charge": "+1", "to_charge": "0", "above_valence_edge_in_hse06_ev": 4.69, "below_conduction_edge_in_hse06_ev": 0.58}, {"from_charge": "0", "to_charge": "+1", "above_valence_edge_in_hse06_ev": -0.02, "below_conduction_edge_in_hse06_ev": 5.29, "notes_on_hse06": ["Here it lies within the valence band."]}, {"from_charge": "0", "to_charge": "−1", "above_valence_edge_in_hse06_ev": 4.07, "below_conduction_edge_in_hse06_ev": 1.2}, {"from_charge": "−1", "to_charge": "0", "above_valence_edge_in_hse06_ev": 0.59, "below_conduction_edge_in_hse06_ev": 4.67}], "u_by_charge_in_hse06_ev": {"0": -0.29}, "states_in_hse06": [{"charge": "+1", "unpaired_electrons": 0, "lowest_of_the_charges_tried_at_fermi_levels": "below 2.42 eV", "formation_energy_in_r2scan_ev": 4.94, "correction_included_in_hse06_ev": 0.42, "bonds_of_the_added_Sb": "O at 1.85, O at 1.90, O at 1.91, O at 2.00, O at 2.06 Å", "shortest_new_or_shortened_unbridged_contacts_between_the_films_cations": ["Na22–Na23 at 3.53 Å"], "other_minima": [{"uncorrected_energy_over_this_in_hse06_ev": 0.31, "unpaired_electrons": 0}], "unpaired_electrons_tried_in_either_method": [0], "starts": {"HSE06": 2, "r²SCAN": 9}, "largest_force_ev_per_angstrom": 0.019, "relaxed_positions_of_atoms_that_moved_over_0.15_angstrom": {"Na1": [9.92, 8.96, 4.32], "Na3": [8.65, 1.57, 6.14], "Na4": [3.13, -0.52, 7.09], "Na5": [0.79, 0.88, 9.89], "Na6": [0.69, 3.14, 1.73], "Na8": [4.52, 4.03, 1.06], "Na16": [10.65, 7.3, 8.56], "Na19": [1.5, 10.46, -0.25], "Na22": [2.57, 5.25, 2.98], "Na24": [8.54, 10.04, 6.65], "O26": [9.47, 11.33, 4.79], "O30": [7.57, 1.89, 8.08], "O31": [7.47, 3.29, 5.5], "O32": [0.37, 3.04, 10.24], "O37": [1.16, 8.9, 7.25], "O42": [-0.25, 2.87, 3.65], "O44": [3.09, -0.44, 9.4], "O48": [1.64, 1.02, 1.37], "O49": [9.11, 10.86, 8.75], "O51": [10.84, 9.86, 6.48], "O60": [11.35, 6.71, 5.66], "O62": [6.22, 7.55, 3.61], "O71": [2.38, 4.47, 0.98], "O77": [9.81, 4.61, 5.15], "O78": [3.22, 2.38, 3.07], "O81": [12.79, -0.22, 7.49], "O82": [11.27, 1.82, 6.24], "O83": [7.5, 5.73, 4.89], "Si90": [0.21, 2.92, 5.15], "Si106": [12.15, 10.03, 7.42], "Sb108": [11.31, -0.09, 6.15]}}, {"charge": "0", "unpaired_electrons": 1, "carriers": "on or beside the defect", "formation_energy_in_r2scan_ev": 6.53, "bonds_of_the_added_Sb": "O at 1.86, O at 1.94, O at 1.98, O at 2.04 Å", "atoms_with_most_spin": [{"atom": "Sb108", "spin": 0.41}, {"atom": "O82", "spin": 0.2, "from_the_added_atom_angstrom": 2.0, "bonds": "Si at 1.65, Sb at 1.98 Å"}, {"atom": "O81", "spin": 0.17, "from_the_added_atom_angstrom": 2.0, "bonds": "Si at 1.65, Sb at 2.04, Na at 2.33, Na at 2.40 Å"}, {"atom": "O26", "spin": 0.13, "from_the_added_atom_angstrom": 1.9, "bonds": "Sb at 1.86, Na at 2.26, Na at 2.39, Na at 2.40 Å"}], "other_minima": [{"uncorrected_energy_over_this_in_hse06_ev": 0.33, "unpaired_electrons": 1}], "unpaired_electrons_tried_in_either_method": [1], "starts": {"HSE06": 2, "r²SCAN": 17}, "largest_force_ev_per_angstrom": 0.009, "relaxed_positions_of_atoms_that_moved_over_0.15_angstrom": {"Na2": [2.96, 4.1, 7.22], "Na3": [8.41, 1.3, 6.08], "Na4": [2.9, -0.79, 7.02], "Na5": [0.98, 0.71, 9.33], "Na10": [5.67, 3.5, 3.75], "Na13": [5.67, 2.4, 6.67], "Na15": [5.49, 5.62, 6.19], "Na17": [10.59, 5.15, 2.86], "Na19": [1.49, 10.34, -0.21], "Na20": [11.77, 0.23, 2.66], "Na22": [2.14, 4.92, 2.87], "Na24": [8.6, 9.69, 6.96], "O25": [7.32, 0.82, 10.5], "O26": [9.59, 11.11, 5.29], "O31": [7.39, 3.11, 5.3], "O33": [3.62, 0.68, 5.08], "O37": [1.31, 8.8, 7.47], "O41": [11.79, 10.3, 9.1], "O42": [0.15, 3.63, 3.26], "O44": [3.2, -0.47, 9.26], "O45": [4.03, 3.31, 5.37], "O47": [2.61, 6.63, 7.77], "O56": [0.64, 6.57, 3.01], "O59": [1.58, 2.29, 5.09], "O77": [9.73, 4.47, 5.19], "O81": [12.58, -0.71, 7.46], "O82": [10.95, 1.89, 5.07], "Si88": [3.14, 2.21, 4.67], "Si90": [0.19, 3.1, 4.72], "Si101": [2.41, 7.86, 6.72], "Si106": [11.97, 9.64, 7.57], "Sb108": [11.34, 0.3, 6.2]}}, {"charge": "−1", "unpaired_electrons": 0, "carriers": "on or beside the defect", "lowest_of_the_charges_tried_at_fermi_levels": "above 2.42 eV", "formation_energy_in_r2scan_ev": 7.99, "correction_included_in_hse06_ev": 0.17, "bonds_of_the_added_Sb": "O at 1.88, O at 2.00, O at 2.13, O at 2.18 Å", "unpaired_electrons_tried_in_either_method": [0, 2], "starts": {"HSE06": 1, "r²SCAN": 21}, "largest_force_ev_per_angstrom": 0.047, "relaxed_positions_of_atoms_that_moved_over_0.15_angstrom": {"Na1": [10.06, 9.13, 4.94], "Na2": [2.91, 4.14, 7.17], "Na3": [8.54, 1.55, 6.04], "Na4": [2.75, -0.87, 6.89], "Na5": [1.06, 0.64, 9.18], "Na6": [0.44, 2.58, 1.16], "Na7": [8.56, 4.24, 7.81], "Na8": [4.53, 3.95, 1.0], "Na9": [5.94, 9.37, 5.86], "Na10": [5.55, 3.48, 3.71], "Na11": [4.68, 9.42, 8.3], "Na12": [6.07, 9.9, 1.88], "Na13": [5.6, 2.48, 6.65], "Na15": [5.58, 5.75, 6.22], "Na16": [10.55, 7.17, 8.68], "Na17": [10.49, 5.42, 2.8], "Na18": [9.64, 2.42, 2.44], "Na19": [1.39, 10.23, -0.14], "Na20": [11.91, 0.26, 2.8], "Na21": [11.23, 4.54, 9.8], "Na22": [2.05, 4.92, 2.77], "O25": [7.33, 0.91, 10.45], "O26": [9.7, 11.35, 5.43], "O27": [2.98, 2.18, 9.23], "O30": [7.71, 2.17, 8.04], "O31": [7.16, 3.22, 5.2], "O32": [0.48, 2.76, 9.82], "O33": [3.4, 0.62, 4.92], "O34": [5.33, 1.27, 8.73], "O35": [2.48, 9.89, 3.5], "O36": [5.1, 4.3, 7.84], "O37": [1.23, 8.7, 7.53], "O38": [7.39, 10.84, -0.01], "O39": [4.02, -0.29, 2.46], "O41": [11.79, 10.24, 9.14], "O42": [-0.2, 3.77, 2.88], "O43": [8.55, 4.2, 3.12], "O44": [3.3, -0.45, 9.03], "O45": [3.84, 3.21, 5.32], "O47": [2.6, 6.6, 7.82], "O48": [1.85, 0.79, 1.37], "O49": [9.2, 10.98, 8.97], "O50": [0.22, 8.77, 4.36], "O51": [10.59, 8.84, 7.21], "O52": [7.96, 8.56, 5.26], "O54": [2.2, 4.69, 9.32], "O56": [0.67, 6.61, 2.97], "O57": [6.35, 3.28, 10.03], "O58": [0.41, 9.77, 1.84], "O59": [1.49, 2.35, 4.31], "O60": [11.15, 6.36, 5.29], "O61": [3.59, 8.65, 6.32], "O63": [7.97, 8.63, 1.22], "O64": [9.99, 9.19, 10.65], "O65": [0.1, 4.06, 5.58], "O66": [1.79, 7.0, 5.4], "O67": [9.67, 6.54, 0.78], "O68": [10.69, 0.88, 1.09], "O70": [6.16, 7.58, 7.37], "O71": [2.35, 4.03, 0.86], "O72": [7.03, 5.65, 9.01], "O73": [5.03, 10.26, 3.84], "O75": [0.52, 6.73, 9.72], "O76": [10.68, 5.17, 7.71], "O77": [9.52, 4.24, 5.63], "O78": [3.68, 2.22, 2.88], "O79": [4.24, 1.57, 0.44], "O81": [12.51, -0.8, 7.49], "O82": [10.88, 1.76, 4.51], "O83": [7.59, 5.82, 5.09], "O84": [12.29, 11.2, 4.07], "Si86": [8.34, 9.51, -0.07], "Si88": [3.08, 2.16, 4.43], "Si90": [0.0, 3.06, 4.27], "Si91": [3.35, 1.07, 1.73], "Si93": [6.77, 1.88, 9.26], "Si94": [8.42, 7.05, 1.58], "Si95": [10.88, 4.98, 6.16], "Si96": [1.97, 3.24, 10.07], "Si97": [8.19, 4.31, 4.65], "Si98": [3.96, 0.89, 9.52], "Si101": [2.33, 7.8, 6.75], "Si103": [10.44, 10.65, 9.99], "Si106": [11.91, 9.6, 7.58], "Sb108": [11.46, 0.58, 6.25]}}], "notes_on_the_results": {"warnings": ["HSE06 often shares a hole between two O in silica, as at five of our six sites of Al there, where spin resonance finds it on one."]}}